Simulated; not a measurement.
{"formula": "Ag2VBr6", "space_group": "C2/c", "property": "magnetic ground state among collinear orders", "method": {"name": "r²SCAN+U+rVV10 (U = 1 eV on V)", "program": "dft", "known_error": "On oxides and halides with a U in our tests, it told rightly whether a magnet has a net moment or is an antiferromagnet in 158 of 184, missed measured ordered moments by 0.3 μB on average, and gave an order to 10 of 11 that really have none. Its competing phases and elements may have used any of our builds. Put on one zero, their energies agreed within 0.13 meV per atom in nine of ten, but about one magnetic run in fifty ended in another state."}, "notes": ["The moments are spins alone, and a site's is that within a sphere whose radius is about 0.4 of its atom's shortest bond.", "A label such as Br1 counts that element's sites, in the structure's order.", "In our tests on five chlorides and bromides, the gap in r²SCAN with a U was up to 1.5 eV too narrow.", "A U can give moments to a compound with one d electron that really has none, as it does the metal SrVO₃, and VO₂, whose ions really pair."], "caution": "Some of these results are doubtful; see the notes after them.", "values": {"magnetic_order": "ferromagnetic", "kind_of_order_is_decided_in_this_method": false, "net_moment_μB_per_formula_unit": 1.0, "magnetisation_T": 0.04, "site_moments_μB": {"V": 1.11, "Br1": -0.05, "Br2": -0.03}, "list_of_orders": [{"order": "spins opposed in none of the V–V pairs at 5.76 Å and all at 7.37 Å", "energy_meV_per_magnetic_atom": -0.3}, {"order": "spins opposed in none of the V–V pairs at 5.76 Å and half at 7.37 Å", "energy_meV_per_magnetic_atom": -0.1}, {"order": "parallel spins", "energy_meV_per_magnetic_atom": 0}, {"order": "spins opposed in half of the V–V pairs at 5.76 Å and half at 7.37 Å", "energy_meV_per_magnetic_atom": 0.7}, {"order": "spins opposed in all of the V–V pairs at 5.76 Å and all at 7.37 Å", "energy_meV_per_magnetic_atom": 0.7}]}, "structure": {"cell": {"a": 15.583, "b": 11.98, "c": 6.641, "beta": 111.54}, "sites": [["Ag", "8f", 0.2139, 0.0109, 0.439], ["V", "4e", 0, 0.3036, 0.25], ["Br", "8f", 0.0715, 0.2053, 0.5632], ["Br", "8f", 0.1082, 0.425, 0.207], ["Br", "8f", 0.2002, 0.154, 0.1559]], "relaxed_in": "r²SCAN+U+rVV10 (U = 1 eV on V)", "starting_structure": "a calculated one from the Alexandria database"}, "ground_state": {"method": "r²SCAN+U+rVV10", "program": "dft", "energy_above_hull_meV_per_atom": 140}, "notes_on_the_results": {"notes": ["By their coarse meshes of k-points, the list's energies can be several meV off.", "The crystal's relaxation moved far from the starting structure.", "The magnetic order is undecided, since the lowest states are too close to rank with confidence. One of them has opposed spins and no net moment, and the values are for another.", "No state is clearly lower than this one, of those found from 15 collinear starts. The list's distances and energies, per V, are from rougher runs with fewer k-points, on the structure relaxed from parallel spins. With the full k-points, and relaxed only where that promised a gain, the best other state lies 0.3 meV per V lower. That is so slight that parallel spins are shown by convention. In the rougher runs, an opposed order at +0.7 meV per V has a gap in r²SCAN+U+rVV10 that is 0.14 eV wider than parallel spins'. The list leaves out further states, from +0.8 up.", "The electrons with a U may settle in several states, and this is the lowest that a search found in this cell."]}}